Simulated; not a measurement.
{"material": "monolayer WSSe (S side down) on NbSe₂", "family": "contacts to monolayer semiconductors", "design": {"channel": "S-down-WSSe", "contact": "NbSe2", "face": null}, "system": "monolayer WSSe (S side down) on NbSe₂", "channel": "WSSe (S side down)", "contact": "NbSe₂", "contact_structure": "2H", "contact_face": "(0001)", "method": "One unstrained sheet on a slab of the contact, relaxed in r²SCAN+rVV10 by our DFT code, with 0.1 eV of Gaussian smearing, from a structure that the learned potential PET-MAD had chosen and relaxed. The free sheet's HSE06 band edges, with spin–orbit shifts from r²SCAN in VASP, are placed by the electrostatic potential at the sheet's innermost atoms. The values are the cells' weighted mean.", "check_against_measurements": {"summary": "Against published spectra of 18 monolayers on clean conductors (such as those of Bruix et al.), hole barriers were 0.20 eV off (root mean square, and 0.64 at worst), and the change from one channel to another 0.13 eV off, while three monolayer transistors' electron barriers (Xing et al. and Liu et al.) were 0.16 to 0.63 eV under the calculated ones. The change from one contact to another is much less sure: in those spectra it was 0.23 eV off, no better than predicting no change (0.20), and in devices, mostly of thicker flakes that were calculated as one sheet, it was 0.34 eV off against 0.42, a gain that rests on one laboratory's series, with only 5 of 14 large calculated changes measured at half their size or more. One more measured contact gave no result, as its relaxation didn't settle. A later comparison, with one spectrum each of MoSSe, WSSe, PtTe₂, phosphorene, arsenene and PbI₂ (such as that of Sakano et al.), was worse: their hole barriers were 0.38 eV off (0.73 for phosphorene), and a change of channel 0.41 eV, against 0.73 for predicting none. Beyond those, only the dichalcogenides of Mo and W, PtSe₂, InSe and GaSe were compared. The other properties, the metallic compounds and most of the other contacts weren't.", "properties": {"electron barrier": {"bar": "missed, with an error of 0.23 eV in a change of contact in spectra, against 0.20 for predicting no change, though it met the bar in devices and, over all the spectra, for a change of channel", "least_change_taken_as_resolved": "0.45 eV"}, "hole barrier": {"bar": "missed, with an error of 0.23 eV in a change of contact in spectra, against 0.20 for predicting no change, though it met the bar in devices and, over all the spectra, for a change of channel", "least_change_taken_as_resolved": "0.45 eV"}}, "failed": {"a barrier's change between two contacts, against spectra": "an error in a change of 0.23 eV, against a bar of 0.40 and 0.20 for predicting no change, though it beat that against devices"}}, "limits": "This is an ideal, clean and static contact to an undoped sheet, unlike a metal that is evaporated straight onto one. The free sheet's edges are moved rigidly, which leaves out the contact's screening of the gap and the mixing of their states. Barriers read from transistors can be far lower. Only pure Fe, Co and Ni have spin, and no charge density wave is looked for, though a contact's free top layer can relax into one. The sheet can shift one thin slab's work function by up to about 0.3 eV.", "notes": ["its edges are moved with the potential at its middle, so once carriers enter a band that lies on one side, the barriers can be off by about 0.3 eV"], "definitions": "The electron barrier is the sheet's conduction edge less the Fermi level, and the hole barrier the Fermi level less its valence edge. The spacing is between the two facing planes of atoms. The work of separation parts the two without letting either relax.", "free_sheet": {"structure": "Janus 2H", "lattice_A": [3.233, 3.233], "ionisation_energy_eV": 5.964, "electron_affinity_eV": 4.034}, "values": {"electron_barrier_eV": 1.451, "hole_barrier_eV": 0.479, "work_function_of_slab_underside_eV": 5.754, "vacuum_level_change_on_adding_sheet_eV": -0.971, "rigid_work_of_separation_J_per_m2": 0.303, "spacing_between_outer_planes_A": 3.34}, "cells": [{"contact_thickness": "2 layers", "contact_strains": [0.0363, -0.0406], "area_A2": 144.83, "weight": 1, "values": {"electron_barrier_eV": 1.451, "hole_barrier_eV": 0.479, "work_function_of_slab_underside_eV": 5.754, "vacuum_level_change_on_adding_sheet_eV": -0.971, "rigid_work_of_separation_J_per_m2": 0.303, "spacing_between_outer_planes_A": 3.34}, "largest_force_eV_per_A": 0.03, "structure_from_learned_potential": {"cell_A": [[-3.233, 11.199, 0.0], [-12.932, 0.0, 0.0], [0.0, 0.0, 30.389]], "symbols": ["W", "S", "Se", "W", "S", "Se", "W", "S", "Se", "W", "S", "Se", "W", "S", "Se", "W", "S", "Se", "W", "S", "Se", "W", "S", "Se", "W", "S", "Se", "W", "S", "Se", "W", "S", "Se", "W", "S", "Se", "W", "S", "Se", "W", "S", "Se", "W", "S", "Se", "W", "S", "Se", "Se", "Se", "Se", "Se", "Se", "Se", "Se", "Se", "Se", "Se", "Se", "Se", "Se", "Se", "Nb", "Nb", "Nb", "Nb", "Nb", "Nb", "Nb", "Nb", "Nb", "Nb", "Nb", "Nb", "Nb", "Nb", "Se", "Se", "Se", "Se", "Se", "Se", "Se", "Se", "Se", "Se", "Se", "Se", "Se", "Se", "Se", "Se", "Se", "Se", "Se", "Se", "Se", "Se", "Se", "Se", "Se", "Se", "Se", "Se", "Nb", "Nb", "Nb", "Nb", "Nb", "Nb", "Nb", "Nb", "Nb", "Nb", "Nb", "Nb", "Nb", "Nb", "Se", "Se", "Se", "Se", "Se", "Se", "Se", "Se", "Se", "Se", "Se", "Se", "Se", "Se"], "positions_A": [[-16.135, 3.357, 21.678], [-16.14, 5.222, 20.148], [-16.14, 5.221, 23.376], [-17.76, 6.155, 21.68], [-17.763, 8.026, 20.166], [-17.76, 8.018, 23.387], [-19.376, 8.96, 21.692], [-19.362, 10.828, 20.167], [-19.374, 10.828, 23.388], [-20.986, 11.761, 21.682], [-20.979, 13.625, 20.145], [-20.989, 13.629, 23.373], [-12.9, 3.354, 21.679], [-12.904, 5.218, 20.146], [-12.902, 5.221, 23.374], [-14.524, 6.151, 21.679], [-14.529, 8.016, 20.156], [-14.52, 8.015, 23.382], [-16.142, 8.95, 21.692], [-16.137, 10.812, 20.17], [-16.134, 10.82, 23.389], [-17.751, 11.756, 21.693], [-17.744, 13.617, 20.156], [-17.751, 13.628, 23.381], [-9.67, 3.354, 21.671], [-9.674, 5.224, 20.142], [-9.673, 5.221, 23.369], [-11.29, 6.156, 21.674], [-11.29, 8.023, 20.147], [-11.29, 8.02, 23.375], [-12.908, 8.95, 21.68], [-12.905, 10.811, 20.151], [-12.9, 10.819, 23.376], [-14.519, 11.749, 21.684], [-14.517, 13.61, 20.15], [-14.515, 13.622, 23.375], [-6.44, 3.357, 21.669], [-6.444, 5.228, 20.144], [-6.445, 5.221, 23.371], [-8.061, 6.159, 21.675], [-8.057, 8.034, 20.156], [-8.063, 8.023, 23.38], [-9.676, 8.96, 21.679], [-9.665, 10.826, 20.149], [-9.674, 10.827, 23.376], [-11.288, 11.754, 21.673], [-11.286, 13.618, 20.139], [-11.287, 13.623, 23.367], [-0.081, 0.034, 16.776], [-2.625, 2.414, 16.789], [-6.08, 1.612, 16.809], [-9.549, 0.831, 16.804], [-1.686, 5.623, 16.793], [-5.139, 4.817, 16.798], [-8.614, 4.021, 16.808], [-12.095, 3.229, 16.795], [-4.213, 8.023, 16.777], [-7.68, 7.207, 16.79], [-11.158, 6.416, 16.798], [-6.774, 10.405, 16.78], [-10.235, 9.607, 16.806], [-13.694, 8.828, 16.795], [-0.648, 1.918, 15.118], [-3.177, 4.303, 15.127], [-6.643, 3.501, 15.144], [-10.11, 2.714, 15.14], [-2.244, 7.505, 15.122], [-5.714, 6.697, 15.125], [-9.184, 5.9, 15.134], [-12.649, 5.109, 15.126], [-4.796, 9.904, 15.114], [-8.268, 9.093, 15.127], [-11.723, 8.303, 15.134], [-4.115, 1.101, 15.128], [-7.572, 0.3, 15.146], [-14.26, 10.709, 15.129], [-0.074, 0.026, 13.459], [-2.626, 2.418, 13.459], [-6.091, 1.617, 13.474], [-9.542, 0.828, 13.473], [-1.69, 5.619, 13.458], [-5.158, 4.812, 13.466], [-8.617, 4.018, 13.473], [-12.081, 3.225, 13.462], [-4.228, 8.016, 13.457], [-7.696, 7.213, 13.464], [-11.157, 6.422, 13.465], [-6.781, 10.416, 13.46], [-10.241, 9.622, 13.469], [-13.694, 8.826, 13.462], [-2.001, 0.533, 10.333], [-4.542, 2.933, 10.333], [-8.006, 2.133, 10.333], [-11.469, 1.333, 10.333], [-3.618, 6.133, 10.333], [-7.082, 5.333, 10.333], [-10.546, 4.533, 10.333], [-14.01, 3.733, 10.333], [-6.158, 8.533, 10.333], [-9.622, 7.733, 10.333], [-13.086, 6.933, 10.333], [-8.698, 10.933, 10.333], [-12.162, 10.133, 10.333], [-15.626, 9.333, 10.333], [-0.539, 1.867, 8.673], [-3.079, 4.266, 8.673], [-6.543, 3.466, 8.673], [-10.007, 2.666, 8.673], [-2.155, 7.466, 8.673], [-5.619, 6.666, 8.673], [-9.083, 5.866, 8.673], [-12.547, 5.066, 8.673], [-4.696, 9.866, 8.673], [-8.159, 9.066, 8.673], [-11.623, 8.266, 8.673], [-4.003, 1.067, 8.673], [-7.467, 0.267, 8.673], [-14.164, 10.666, 8.673], [-2.001, 0.533, 7.0], [-4.542, 2.933, 7.0], [-8.006, 2.133, 7.0], [-11.469, 1.333, 7.0], [-3.618, 6.133, 7.0], [-7.082, 5.333, 7.0], [-10.546, 4.533, 7.0], [-14.01, 3.733, 7.0], [-6.158, 8.533, 7.0], [-9.622, 7.733, 7.0], [-13.086, 6.933, 7.0], [-8.698, 10.933, 7.0], [-12.162, 10.133, 7.0], [-15.626, 9.333, 7.0]]}, "structure_after_dft": {"cell_A": [[-3.233, 11.199, 0.0], [-12.932, 0.0, 0.0], [0.0, 0.0, 30.389]], "symbols": ["W", "S", "Se", "W", "S", "Se", "W", "S", "Se", "W", "S", "Se", "W", "S", "Se", "W", "S", "Se", "W", "S", "Se", "W", "S", "Se", "W", "S", "Se", "W", "S", "Se", "W", "S", "Se", "W", "S", "Se", "W", "S", "Se", "W", "S", "Se", "W", "S", "Se", "W", "S", "Se", "Se", "Se", "Se", "Se", "Se", "Se", "Se", "Se", "Se", "Se", "Se", "Se", "Se", "Se", "Nb", "Nb", "Nb", "Nb", "Nb", "Nb", "Nb", "Nb", "Nb", "Nb", "Nb", "Nb", "Nb", "Nb", "Se", "Se", "Se", "Se", "Se", "Se", "Se", "Se", "Se", "Se", "Se", "Se", "Se", "Se", "Se", "Se", "Se", "Se", "Se", "Se", "Se", "Se", "Se", "Se", "Se", "Se", "Se", "Se", "Nb", "Nb", "Nb", "Nb", "Nb", "Nb", "Nb", "Nb", "Nb", "Nb", "Nb", "Nb", "Nb", "Nb", "Se", "Se", "Se", "Se", "Se", "Se", "Se", "Se", "Se", "Se", "Se", "Se", "Se", "Se"], "positions_A": [[-16.134, 3.357, 21.638], [-16.142, 5.224, 20.109], [-16.14, 5.221, 23.338], [-17.76, 6.156, 21.643], [-17.766, 8.029, 20.134], [-17.76, 8.017, 23.355], [-19.375, 8.963, 21.661], [-19.362, 10.828, 20.136], [-19.373, 10.832, 23.356], [-20.986, 11.763, 21.646], [-20.979, 13.624, 20.104], [-20.99, 13.633, 23.335], [-12.898, 3.357, 21.639], [-12.905, 5.223, 20.103], [-12.902, 5.224, 23.335], [-14.523, 6.152, 21.64], [-14.534, 8.018, 20.118], [-14.52, 8.015, 23.346], [-16.142, 8.952, 21.658], [-16.14, 10.814, 20.132], [-16.131, 10.822, 23.355], [-17.748, 11.758, 21.658], [-17.744, 13.617, 20.118], [-17.748, 13.632, 23.344], [-9.67, 3.36, 21.627], [-9.675, 5.233, 20.101], [-9.675, 5.224, 23.33], [-11.29, 6.161, 21.634], [-11.293, 8.03, 20.107], [-11.293, 8.022, 23.339], [-12.91, 8.952, 21.642], [-12.909, 10.814, 20.112], [-12.9, 10.822, 23.338], [-14.519, 11.752, 21.645], [-14.519, 13.614, 20.109], [-14.513, 13.626, 23.335], [-6.439, 3.36, 21.627], [-6.446, 5.234, 20.105], [-6.447, 5.221, 23.333], [-8.061, 6.164, 21.637], [-8.059, 8.042, 20.126], [-8.067, 8.024, 23.348], [-9.679, 8.965, 21.645], [-9.666, 10.829, 20.112], [-9.677, 10.832, 23.34], [-11.289, 11.758, 21.633], [-11.288, 13.622, 20.096], [-11.288, 13.627, 23.326], [-0.124, 0.079, 16.692], [-2.67, 2.48, 16.762], [-6.152, 1.682, 16.746], [-9.588, 0.9, 16.807], [-1.714, 5.686, 16.84], [-5.144, 4.873, 16.773], [-8.678, 4.083, 16.787], [-12.134, 3.298, 16.782], [-4.23, 8.07, 16.759], [-7.682, 7.26, 16.826], [-11.189, 6.465, 16.736], [-6.821, 10.478, 16.762], [-10.225, 9.652, 16.784], [-13.727, 8.867, 16.772], [-0.696, 2.04, 15.095], [-3.137, 4.428, 15.106], [-6.699, 3.65, 15.13], [-10.164, 2.759, 15.12], [-2.275, 7.492, 15.097], [-5.775, 6.779, 15.106], [-9.137, 6.017, 15.116], [-12.761, 5.165, 15.102], [-4.889, 9.889, 15.087], [-8.244, 9.08, 15.102], [-11.752, 8.411, 15.107], [-4.138, 1.151, 15.104], [-7.685, 0.291, 15.126], [-14.216, 10.74, 15.106], [-0.112, 0.072, 13.489], [-2.669, 2.48, 13.446], [-6.159, 1.69, 13.503], [-9.574, 0.902, 13.434], [-1.717, 5.679, 13.372], [-5.162, 4.865, 13.46], [-8.672, 4.08, 13.463], [-12.108, 3.291, 13.436], [-4.243, 8.058, 13.426], [-7.692, 7.26, 13.388], [-11.179, 6.471, 13.488], [-6.827, 10.487, 13.427], [-10.228, 9.672, 13.444], [-13.725, 8.867, 13.438], [-2.001, 0.533, 10.403], [-4.542, 2.933, 10.403], [-8.006, 2.133, 10.403], [-11.469, 1.333, 10.403], [-3.618, 6.133, 10.403], [-7.082, 5.333, 10.403], [-10.546, 4.533, 10.403], [-14.01, 3.733, 10.403], [-6.158, 8.533, 10.403], [-9.622, 7.733, 10.403], [-13.086, 6.933, 10.403], [-8.698, 10.933, 10.403], [-12.162, 10.133, 10.403], [-15.626, 9.333, 10.403], [-0.539, 1.867, 8.744], [-3.079, 4.266, 8.744], [-6.543, 3.466, 8.744], [-10.007, 2.666, 8.744], [-2.155, 7.466, 8.744], [-5.619, 6.666, 8.744], [-9.083, 5.866, 8.744], [-12.547, 5.066, 8.744], [-4.696, 9.866, 8.744], [-8.159, 9.066, 8.744], [-11.623, 8.266, 8.744], [-4.003, 1.067, 8.744], [-7.467, 0.267, 8.744], [-14.164, 10.666, 8.744], [-2.001, 0.533, 7.067], [-4.542, 2.933, 7.067], [-8.006, 2.133, 7.067], [-11.469, 1.333, 7.067], [-3.618, 6.133, 7.067], [-7.082, 5.333, 7.067], [-10.546, 4.533, 7.067], [-14.01, 3.733, 7.067], [-6.158, 8.533, 7.067], [-9.622, 7.733, 7.067], [-13.086, 6.933, 7.067], [-8.698, 10.933, 7.067], [-12.162, 10.133, 7.067], [-15.626, 9.333, 7.067]]}}], "notes_on_the_results": {"notes": ["the contact's top layer has distorted, by up to 0.11 Å, as in a charge density wave that fits this cell or by the sheet's pull, while the slab's bottom was held flat, so the barriers and the step in the vacuum level include any change that this makes in the contact", "the sheet is polar, so its ionisation energy and affinity are those of the side that faces the contact; on the free sheet's far side the vacuum level differs from that side's by −0.71 eV, in r²SCAN"]}, "run_times": ["starting structure from the learned potential PET-MAD (132 atoms): 53 s on 16 vCPUs (Intel Xeon).", "r²SCAN+rVV10 relaxation in our DFT code (132 atoms): 2,576 s on 60 vCPUs (AMD EPYC).", "r²SCAN+rVV10 single point in our DFT code (132 atoms): 229 s on 60 vCPUs (AMD EPYC).", "r²SCAN+rVV10 single points on the whole and its two parts in our DFT code (132 atoms): 279 s on 60 vCPUs (AMD EPYC)."]}